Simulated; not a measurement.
{"stack_from_the_bottom_up": "Rh(111) | 15 atomic planes of N-terminated TiN(111) | Rh(111)", "subject": "The electrical resistance and the adhesion of a thin crystalline layer between two conductors, as at the floor of a via in a chip's wiring.", "series": ["Conductors on both sides of 15 atomic planes of N-terminated TiN(111) (what changes is the conductor, and with it the match of the lattices)", "Films of N-terminated TiN(111) between two crystals of Rh(111) (what changes is the film's thickness)"], "method": {"structure": "Plane-wave PAW r²SCAN in our DFT code, at 0 K, with a smooth cutoff centred on 510 eV and no spin–orbit coupling. The slab has 195 atoms and 56 Å², with vacuum beyond it and a dipole correction. Its crystals share one plane lattice, at which each bulk was relaxed along the normal. Each lead's outer planes keep that bulk's spacing, and the upper ones move as one block. The rest was relaxed with 16 k-points in the plane and 0.2 eV of Gaussian smearing, without spin.", "search": "The learned potentials PET-MAD-XS and PET-MAD proposed forms, in 360 relaxations and short anneals. Those varied each crystal's translation and twin, and the number of each lead's atoms at its face (by whole formula units), which come from or go to its bulk. 2 of 2 independent searches ended within 0.01 J/m² of PET-MAD's lowest. r²SCAN relaxed 6 forms, and the lowest that kept both leads' crystals whole is given. The faces, their terminations and orientation, and the repeat were chosen, and not searched. The interfaces were kept sharp, so mixing and reaction weren't tried.", "resistance": "Landauer transmission at zero bias between two semi-infinite perfect crystals, from plane-wave PAW DFT in our DFT code, in r²SCAN, PBEsol and LAK (the meta-GGA of Lebeda, Aschebrock and Kümmel), all on one structure. The junction's potential comes from a slab of 285 atoms, with about 15 Å or more of each crystal, k-points that span 38 Å or more, a Gaussian smearing of 0.1 eV and no search for lower electronic states. Each crystal's potential comes from a bulk run of its own. The plane waves fade out smoothly around 510 eV in r²SCAN, 480 eV in PBEsol and 570 eV in LAK. The conductance per area, G, is averaged over the electrons' energies at 300 K, with the atoms at rest, and is summed over 100 inequivalent k-points in r²SCAN, on a fixed mesh of 14×14. With G₁ and G₂ the perfect crystals' ballistic conductances, the specific resistance is 1/G − (1/G₁ + 1/G₂)/2, a formula that takes the arriving electrons' directions to be randomised. 1 fΩ m² is 10⁻¹⁵ Ω m².", "adhesion": "The work of adhesion parts two materials. A bare lead is left with a perfect, pure face, for which any atoms come from or go to its bulk, and a film stays on its other side. The stack has the same layers from both ends, so only its upper side was parted. Each half keeps the stack's plane lattice, and was shaken and relaxed by r²SCAN, with no search for reconstructions. The energies are single points with 28 k-points and 0.15 eV of smearing, extrapolated to none, each with a search for lower electronic states, which tries other magnetic orders in r²SCAN only. PBEsol and RPBE use r²SCAN's structures, scaled evenly to their own mean volume of the two leads."}, "checks_and_errors": {"resistance": "This method missed its lab check. On sharp joins of 27 pairs of elemental metals, the main method differed from the resistances measured in cold, mostly sputtered multilayers by a factor of 1.8 on average, with 16 too high, and several off by over threefold. A magnet counted by a quarter of the sum of its two spins' resistances. Without the 4 pairs that mix most in those samples the mean factor was 1.6. Where two pairs' measurements differ by over 75%, it ordered them rightly 83% of the time. Through a layer of h-BN it was many orders of magnitude under the one measurement, whose transferred sheet may not have been in clean contact. We found no usable measurement for a conducting liner, a residue or a compound's join. As a second code, SIESTA with TBtrans repeated 88 of our smaller junctions in PBEsol, on the same structures and by the same formula. Of those, 53 had a liner or residue, and 81 were drawn at random. It gave no result on 2 more. It hadn't finished 2 more. Our DFT code's whole resistance differed from SIESTA's by a median 1.9%, and by at most 17%.", "adhesion": "Works of adhesion missed our lab check, on 12 similar pairs, nearly all with Cu. Clean cells at 0 K differed from the measurements, most of which were made hot, by 99% of their size on average (10 too high).", "our_tests_of_these_stacks": "In 12 stacks, longer leads with refined k-points moved the resistance by under 4%, but by 9% through graphene. In eight, denser k-points moved the work by under 1%. Relaxing 4 Å more of each lead moved the work by up to 3%, and the resistance by up to 4% in six joins and by 5, 9 and 21% through three crystalline films. In 11 such stacks drawn at random, a search of twice the effort from another seed found a form over 0.01 J/m² lower once, by 0.08 J/m². The match matters more: Mo(001) | TiN(001) | Mo(001) had about three times the resistance and twice the adhesion with Mo[100] along TiN[110], atom for atom, as with their cube axes aligned, at 8:9 cells.", "limits": "The film has no vacancies or grain boundaries, and its atoms are at rest, so it lacks a real film's own resistivity, and its resistance needn't rise with its thickness. A real liner is often amorphous, off its formula or oxidised. A small repeat has no widely spaced misfit dislocations, and fixes the crystals' orientation and strain."}, "layers_in_r²SCAN": {"lower Rh": {"crystal": "fcc", "surface_cells": 9, "principal_strains_in_the_plane_percent": [-0.6, -0.6], "strain_along_the_normal_percent": 0.3}, "TiN": {"crystal": "rock salt", "surface_cells": 7, "principal_strains_in_the_plane_percent": [1.2, 1.2], "height_from_its_lowest_atom_to_its_highest_A": 16.67, "mean_and_largest_distance_of_an_atom_from_its_crystal's_site_A": [0.05, 0.25], "least_angle_between_its_closest_rows_of_metal_atoms_and_those_of_the_crystal_below_deg": 19}, "upper Rh": {"crystal": "fcc", "surface_cells": 9, "principal_strains_in_the_plane_percent": [-0.6, -0.6], "strain_along_the_normal_percent": 0.3, "least_angle_between_its_closest_rows_of_metal_atoms_and_those_of_the_crystal_below_deg": 19, "orientation": "the lower lead's, turned by 180° about the normal"}, "atoms_added_to_the_lower_and_the_upper_lead's_perfect_face": [0, 0]}, "resistance": {"by_method": {"r²SCAN": {"specific_resistance_fOhm_m2": 2.49, "conductance_per_fOhm_m2": 0.3393, "perfect_crystal's_ballistic_conductance_per_fOhm_m2": 2.19, "percent_of_channels_reflected": 84.5, "change_in_the_resistance_on_every_other_k_point_percent": 2.7}, "PBEsol": {"specific_resistance_fOhm_m2": 2.22, "conductance_per_fOhm_m2": 0.3734, "perfect_crystal's_ballistic_conductance_per_fOhm_m2": 2.18, "percent_of_channels_reflected": 82.9, "change_in_the_resistance_on_every_other_k_point_percent": 3.7}, "LAK": {"specific_resistance_fOhm_m2": 2.67, "conductance_per_fOhm_m2": 0.3212, "perfect_crystal's_ballistic_conductance_per_fOhm_m2": 2.24, "percent_of_channels_reflected": 85.6, "change_in_the_resistance_on_every_other_k_point_percent": 0.8}}, "range_across_methods_as_percent_of_their_mean": 18.2, "what_it_adds_to_a_via_of_10_by_10_nm_in_r²SCAN_ohm": 24.9}, "adhesion": {"TiN | upper Rh": {"work_of_adhesion_J_m2": {"r²SCAN": 2.03, "PBEsol": 2.48, "RPBE": 1.25}, "work_functions_of_the_parted_faces_in_r²SCAN_eV": {"lower half": 6.64, "upper half": 5.16}}}, "other_low_forms": [{"r²SCAN_energy_over_the_given_form_J_m2": 0.01, "r²SCAN_specific_resistance_fOhm_m2": 2.32}], "with_copper_for_comparison": {"Cu(111) | 15 atomic planes of N-terminated TiN(111) | Cu(111)": {"specific_resistance_fOhm_m2": {"r²SCAN": 2.87, "PBEsol": 2.48, "LAK": 3.1}, "work_of_adhesion_J_m2": {"r²SCAN": 1.85, "PBEsol": 2.17, "RPBE": 0.94}}}, "bonds_and_charges_in_r²SCAN": {"lower Rh | TiN": {"spacing_of_the_two_first_layers_A": 1.88, "their_ranges_of_heights_A": [0.16, 0.09], "pairs_of_the_two_materials": {"Rh-N": {"shortest_A": 1.98, "within_2.56_A": {"per_nm2": 12.6, "mean_A": 2.04}}, "Rh-Ti": {"shortest_A": 2.91, "within_3.44_A": {"per_nm2": 34.2, "mean_A": 3.21}}}, "atoms_at_the_interface": {"lower Rh": {"Rh": {"atoms": 9, "mean_bader_charge_e": 0.18, "mean_hirshfeld_moment_muB": -0.01}}, "TiN": {"N": {"atoms": 7, "mean_bader_charge_e": -1.41, "mean_hirshfeld_moment_muB": 0.0}}}}, "TiN | upper Rh": {"spacing_of_the_two_first_layers_A": 1.88, "their_ranges_of_heights_A": [0.11, 0.14], "pairs_of_the_two_materials": {"N-Rh": {"shortest_A": 1.99, "within_2.56_A": {"per_nm2": 14.4, "mean_A": 2.1}}, "Ti-Rh": {"shortest_A": 2.91, "within_3.44_A": {"per_nm2": 32.4, "mean_A": 3.2}}}, "atoms_at_the_interface": {"TiN": {"N": {"atoms": 7, "mean_bader_charge_e": -1.41, "mean_hirshfeld_moment_muB": 0.0}}, "upper Rh": {"Rh": {"atoms": 9, "mean_bader_charge_e": 0.18, "mean_hirshfeld_moment_muB": -0.01}}}}, "the leads' deeper relaxed planes": {"lower Rh": {"Rh": {"atoms": 18, "mean_bader_charge_e": 0.01, "mean_hirshfeld_moment_muB": -0.05}}, "upper Rh": {"Rh": {"atoms": 18, "mean_bader_charge_e": 0.01, "mean_hirshfeld_moment_muB": -0.05}}}, "net_bader_charge_e_per_nm2": {"lower Rh": 3.1, "TiN": -6.1, "upper Rh": 3.1}}, "notes": ["r²SCAN found moments of up to 0.3 μB in the stack, 0.3 μB in the lower half and 0.4 μB in the upper half, counting the slab's far faces. The other methods' single points lost them, so those moments may be an artefact of r²SCAN."], "structure": {"about": "The relaxed slab. Its first 18 atoms and its next 18 are perfect crystal, which the lower and the upper lead continue.", "cell_A": [[8.0143, 0.0, 0.0], [-4.0072, 6.9406, 0.0], [0.0, 0.0, 51.0]], "atoms_A": [["Rh", 2.671, 3.085, 8.702], ["Rh", 1.336, 5.398, 8.702], ["Rh", 4.007, 0.771, 8.702], ["Rh", 5.343, 3.085, 8.702], ["Rh", 4.007, 5.398, 8.702], ["Rh", 6.679, 0.771, 8.702], ["Rh", 0.0, 3.085, 8.702], ["Rh", -1.336, 5.398, 8.702], ["Rh", 1.336, 0.771, 8.702], ["Rh", 1.336, 3.856, 6.5], ["Rh", 0.0, 6.169, 6.5], ["Rh", 2.671, 1.542, 6.5], ["Rh", 4.007, 3.856, 6.5], ["Rh", 2.671, 6.169, 6.5], ["Rh", 5.343, 1.542, 6.5], ["Rh", -1.336, 3.856, 6.5], ["Rh", -2.671, 6.169, 6.5], ["Rh", 0.0, 1.542, 6.5], ["Rh", 3.811, 6.39, 42.257], ["Rh", 5.146, 4.076, 42.257], ["Rh", 6.482, 1.763, 42.257], ["Rh", 1.139, 6.39, 42.257], ["Rh", 2.475, 4.076, 42.257], ["Rh", 3.811, 1.763, 42.257], ["Rh", -1.532, 6.39, 42.257], ["Rh", -0.197, 4.076, 42.257], ["Rh", 1.139, 1.763, 42.257], ["Rh", 6.482, 0.22, 44.459], ["Rh", 3.811, 4.848, 44.459], ["Rh", 5.146, 2.534, 44.459], ["Rh", 3.811, 0.22, 44.459], ["Rh", 1.139, 4.848, 44.459], ["Rh", 2.475, 2.534, 44.459], ["Rh", 1.139, 0.22, 44.459], ["Rh", -1.532, 4.848, 44.459], ["Rh", -0.197, 2.534, 44.459], ["Rh", 6.674, 0.773, 15.186], ["Rh", 5.264, 3.126, 15.333], ["Rh", 4.019, 5.495, 15.307], ["Rh", 1.411, 0.821, 15.343], ["Rh", -0.082, 3.043, 15.304], ["Rh", -1.331, 5.399, 15.263], ["Rh", 4.086, 0.723, 15.312], ["Rh", 2.668, 3.08, 15.218], ["Rh", 1.349, 5.31, 15.336], ["Rh", 5.347, 1.56, 13.078], ["Rh", 3.998, 3.887, 13.09], ["Rh", 2.657, 6.167, 13.077], ["Rh", 0.011, 1.531, 13.081], ["Rh", -1.354, 3.859, 13.095], ["Rh", -2.659, 6.188, 13.096], ["Rh", 2.7, 1.535, 13.089], ["Rh", 1.316, 3.837, 13.087], ["Rh", 0.011, 6.153, 13.097], ["Rh", 4.007, 2.307, 10.884], ["Rh", 2.678, 4.631, 10.882], ["Rh", 5.343, 0.001, 10.877], ["Rh", -1.336, 2.312, 10.877], ["Rh", -2.668, 4.623, 10.884], ["Rh", -0.001, 0.001, 10.877], ["Rh", 1.33, 2.317, 10.883], ["Rh", 0.003, 4.633, 10.885], ["Rh", 2.665, 0.0, 10.885], ["N", -0.684, 2.465, 17.169], ["N", 4.422, 3.403, 17.171], ["N", 1.602, 4.428, 17.163], ["N", -1.296, 5.419, 17.245], ["N", 3.861, 6.368, 17.159], ["N", 4.969, 0.481, 17.151], ["N", 2.12, 1.481, 17.153], ["Ti", 0.424, 1.103, 18.07], ["Ti", 5.594, 2.119, 18.067], ["Ti", 2.712, 3.103, 18.154], ["Ti", -0.124, 4.106, 18.086], ["Ti", 4.997, 5.059, 18.087], ["Ti", 2.127, 6.09, 18.059], ["Ti", 3.267, 0.151, 18.086], ["N", 0.996, 2.778, 19.451], ["N", -1.867, 3.76, 19.453], ["N", 3.291, 4.756, 19.449], ["N", 0.431, 5.75, 19.449], ["N", -2.441, 6.746, 19.449], ["N", 6.721, 0.79, 19.43], ["N", 3.856, 1.778, 19.45], ["Ti", 2.133, 1.451, 20.651], ["Ti", -0.71, 2.447, 20.626], ["Ti", 4.437, 3.426, 20.65], ["Ti", 1.573, 4.435, 20.649], ["Ti", -1.293, 5.418, 20.639], ["Ti", 3.856, 6.399, 20.625], ["Ti", 4.998, 0.467, 20.623], ["N", 2.714, 3.105, 21.847], ["N", -0.15, 4.096, 21.843], ["N", 5.005, 5.089, 21.842], ["N", 2.143, 6.083, 21.842], ["N", 3.289, 0.128, 21.842], ["N", 0.42, 1.12, 21.842], ["N", 5.58, 2.11, 21.843], ["Ti", 3.855, 1.779, 23.056], ["Ti", 0.996, 2.778, 23.054], ["Ti", -1.867, 3.765, 23.05], ["Ti", 3.291, 4.755, 23.054], ["Ti", 0.426, 5.747, 23.05], ["Ti", -2.439, 6.742, 23.05], ["Ti", 6.72, 0.79, 23.045], ["N", 4.434, 3.433, 24.274], ["N", 1.57, 4.427, 24.274], ["N", -1.292, 5.417, 24.273], ["N", 3.859, 6.409, 24.272], ["N", 5.005, 0.46, 24.272], ["N", 2.141, 1.45, 24.274], ["N", -0.72, 2.442, 24.272], ["Ti", 5.578, 2.112, 25.48], ["Ti", 2.716, 3.104, 25.478], ["Ti", -0.148, 4.094, 25.485], ["Ti", 5.003, 5.087, 25.482], ["Ti", 2.141, 6.079, 25.48], ["Ti", 3.289, 0.129, 25.481], ["Ti", 0.428, 1.118, 25.481], ["N", -1.866, 3.765, 26.688], ["N", 3.288, 4.756, 26.69], ["N", 0.427, 5.747, 26.689], ["N", -2.437, 6.738, 26.69], ["N", 6.723, 0.789, 26.689], ["N", 3.86, 1.781, 26.69], ["N", 0.998, 2.771, 26.688], ["Ti", -0.723, 2.444, 27.908], ["Ti", 4.437, 3.434, 27.912], ["Ti", 1.574, 4.42, 27.907], ["Ti", -1.287, 5.419, 27.907], ["Ti", 3.861, 6.408, 27.919], ["Ti", 5.006, 0.455, 27.912], ["Ti", 2.14, 1.451, 27.911], ["N", -0.146, 4.094, 29.116], ["N", 5.002, 5.087, 29.12], ["N", 2.147, 6.079, 29.12], ["N", 3.287, 0.13, 29.119], ["N", 0.427, 1.115, 29.12], ["N", 5.577, 2.108, 29.12], ["N", 2.718, 3.103, 29.119], ["Ti", 0.992, 2.763, 30.311], ["Ti", -1.869, 3.772, 30.314], ["Ti", 3.278, 4.756, 30.339], ["Ti", 0.438, 5.745, 30.313], ["Ti", -2.428, 6.728, 30.337], ["Ti", 6.728, 0.8, 30.338], ["Ti", 3.861, 1.782, 30.321], ["N", 1.571, 4.419, 31.514], ["N", -1.289, 5.417, 31.513], ["N", 3.86, 6.407, 31.533], ["N", 5.009, 0.452, 31.511], ["N", 2.137, 1.452, 31.509], ["N", -0.723, 2.444, 31.515], ["N", 4.44, 3.438, 31.514], ["Ti", 2.688, 3.097, 32.867], ["Ti", -0.148, 4.093, 32.806], ["Ti", 4.989, 5.069, 32.902], ["Ti", 2.143, 6.101, 32.906], ["Ti", 3.309, 0.11, 32.871], ["Ti", 0.451, 1.11, 32.893], ["Ti", 5.586, 2.137, 32.874], ["N", 3.251, 4.732, 33.799], ["N", 0.438, 5.727, 33.799], ["N", -2.396, 6.716, 33.784], ["N", 6.726, 0.833, 33.795], ["N", 3.858, 1.782, 33.718], ["N", 0.974, 2.77, 33.813], ["N", -1.846, 3.784, 33.825], ["Rh", -0.202, 4.076, 35.736], ["Rh", 1.12, 1.845, 35.634], ["Rh", -1.61, 6.455, 35.651], ["Rh", 5.226, 4.062, 35.629], ["Rh", 6.474, 1.668, 35.647], ["Rh", 3.804, 6.389, 35.772], ["Rh", 2.571, 4.112, 35.637], ["Rh", 3.816, 1.763, 35.703], ["Rh", 1.081, 6.33, 35.635], ["Rh", -1.523, 4.868, 37.875], ["Rh", -0.217, 2.534, 37.877], ["Rh", 1.132, 0.253, 37.876], ["Rh", 3.838, 4.837, 37.874], ["Rh", 5.152, 2.528, 37.866], ["Rh", 6.457, 0.202, 37.879], ["Rh", 1.149, 4.828, 37.87], ["Rh", 2.482, 2.543, 37.865], ["Rh", 3.802, 0.222, 37.866], ["Rh", -2.872, 5.613, 40.082], ["Rh", -1.529, 3.303, 40.077], ["Rh", -0.19, 0.992, 40.084], ["Rh", 2.47, 5.624, 40.083], ["Rh", 3.808, 3.308, 40.074], ["Rh", 5.15, 0.992, 40.074], ["Rh", -0.201, 5.617, 40.075], ["Rh", 1.14, 3.31, 40.076], ["Rh", 2.473, 0.988, 40.074]]}, "run_times": ["r²SCAN relaxation of a bulk crystal, in our DFT code, 2 runs (1 to 2 atoms): 5 to 6 s each on 8 vCPUs (AMD EPYC).", "r²SCAN relaxation of the bulk crystals on their common plane lattice, in our DFT code (2 atoms): 29 s on 8 vCPUs (AMD EPYC).", "search for the stack's forms with the learned potentials PET-MAD-XS and PET-MAD, 2 runs (195 atoms): 672 to 1,084 s each on 16 vCPUs (AMD EPYC).", "r²SCAN relaxation of the stack, in our DFT code, 5 runs (194 to 195 atoms): 27 to 153 s each on one H200.", "r²SCAN relaxation of the stack, in our DFT code (195 atoms): 43 s on one H100.", "r²SCAN single point of a strained bulk crystal, in our DFT code (1 atoms): 20 s on 8 vCPUs (AMD EPYC).", "r²SCAN single point, in our DFT code, 4 runs (45 to 195 atoms): 57 to 262 s each on one H200.", "r²SCAN relaxation of one of the parted halves, in our DFT code, 2 runs (45 to 150 atoms): 11 to 35 s each on one H200.", "PBEsol relaxation of a bulk crystal, in our DFT code (1 atoms): 5 s on 8 vCPUs (AMD EPYC).", "PBEsol single point, in our DFT code (150 atoms): 33 s on one H100.", "RPBE relaxation of a bulk crystal, in our DFT code (1 atoms): 5 s on 8 vCPUs (AMD EPYC).", "RPBE single point, in our DFT code, 3 runs (45 to 195 atoms): 20 to 80 s each on one H200.", "PBEsol single point, in our DFT code, 2 runs (45 to 195 atoms): 15 to 49 s each on one H200.", "r²SCAN transmission in our DFT code, 2 runs (285 atoms): 124 to 153 s each on one H200.", "PBEsol transmission in our DFT code (285 atoms): 121 s on one H200.", "LAK transmission in our DFT code (285 atoms): 138 s on one H200."]}